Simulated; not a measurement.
{"formula": "Sr2TeF2", "space_group": "I4/mmm", "property": "phonon spectrum", "method": {"name": "harmonic phonons by finite displacements in r²SCAN", "program": "The DFT code for the forces and phonopy 4.13 for the interpolation, with our own scripts for the force constants and sums", "known_error": "In our tests of r²SCAN on insulators without moments, the highest optical frequency at Γ, without any longitudinal shift, was typically 1.3% from the measured one (91 crystals) and the entropy at 298 K 1.2% (62), with nine in ten within about 6 and 4%, but one soft polar mode was 30% too low."}, "notes": ["The force constants are from frozen waves at 10 distinct wavevectors, on a superlattice that is at least 11 Å across.", "The LO–TO splitting is from Born charges and ε∞ found by perturbation theory with r²SCAN.", "The optical frequencies at Γ are without the shift of the longitudinal modes.", "The sums over the modes are given whether or not the crystal survives to each temperature, and leave out anharmonicity and thermal expansion.", "An instability between the calculated wavevectors could be missed, as could a weak one to a uniform strain.", "The Debye temperature is that of a Debye spectrum with the same mean frequency, and can lie far from the usual one, which rests on the sound waves.", "The dispersion's lines are in the reciprocal axes of the conventional cell, and run from Γ up to the wave that doubles the primitive cell. A point with * is interpolated, which is least sure for the lowest branches, and can make a real mode imaginary. At ζ = 0 the longitudinal modes have their shift for that direction.", "Wavevectors q are in the reciprocal axes of the conventional cell.", "The values leave out spin–orbit coupling.", "The remaining notes are on the crystal's structure and ground state.", "The gap in r²SCAN is typically 20 to 30% too narrow, by our tests."], "structure": {"cell": {"a": 4.161, "c": 13.18}, "sites": [["Sr", "4e", 0, 0, 0.3534], ["Te", "2a", 0, 0, 0], ["F", "4d", 0, 0.5, 0.25]], "relaxed_in": "r²SCAN", "starting_structure": "a calculated one, made by putting other elements into a structure from the Materials Project or the Crystallography Open Database and relaxing it with the learned potential PET-OMat"}, "values": {"has_imaginary_modes": false, "highest_frequency_cm-1": 364, "optical_frequencies_at_gamma_cm-1": [84, 84, 98, 108, 108, 181, 226, 229, 229, 266, 288, 288], "highest_longitudinal_frequency_at_gamma_cm-1": 363, "frequencies_at_zone_boundary_cm-1": {"q = (0, 0, 1)": [45, 45, 60, 60, 84, 104, 115, 115, 172, 226, 230, 230, 288, 288, 364], "q = (1/2, 0, 1/2)": [56, 76, 87, 87, 90, 90, 114, 163, 177, 238, 243, 259, 259, 280, 288], "q = (1/2, 1/2, 0)": [69, 95, 98, 101, 114, 114, 126, 169, 170, 204, 204, 233, 235, 314, 321]}, "dispersion_cm-1": {"(ζ, 0, 0)": {"ζ = 0": [0, 0, 0, 84, 98, 107, 108, 108, 181, 226, 229, 266, 288, 288, 292], "ζ = 1/4*": [43, 44, 81, 82, 90, 103, 115, 135, 170, 229, 238, 254, 281, 290, 292], "ζ = 1/2": [56, 73, 85, 87, 90, 95, 117, 156, 180, 239, 242, 259, 259, 283, 286], "ζ = 3/4*": [59, 61, 62, 79, 94, 105, 106, 154, 157, 229, 235, 266, 279, 280, 300], "ζ = 1": [45, 45, 60, 60, 84, 104, 115, 115, 172, 226, 230, 230, 288, 288, 364]}, "(ζ, ζ, 0)": {"ζ = 0": [0, 0, 0, 84, 98, 107, 108, 108, 181, 226, 229, 266, 288, 288, 292], "ζ = 1/8*": [31, 40, 56, 88, 93, 111, 113, 119, 174, 224, 229, 260, 279, 295, 297], "ζ = 1/4": [59, 72, 84, 92, 98, 111, 118, 141, 169, 217, 231, 250, 252, 305, 308], "ζ = 3/8*": [73, 87, 90, 97, 108, 118, 120, 162, 171, 209, 220, 233, 240, 312, 317], "ζ = 1/2": [69, 95, 98, 101, 114, 114, 126, 169, 170, 204, 204, 233, 235, 314, 321]}, "(0, 0, ζ)": {"ζ = 0": [0, 0, 0, 84, 84, 108, 108, 127, 181, 226, 229, 229, 288, 288, 363], "ζ = 1/4*": [13, 13, 26, 81, 81, 110, 110, 125, 180, 226, 229, 229, 288, 288, 363], "ζ = 1/2": [26, 26, 50, 74, 74, 112, 112, 120, 177, 226, 229, 229, 288, 288, 363], "ζ = 3/4*": [38, 38, 66, 66, 71, 112, 114, 114, 173, 226, 230, 230, 288, 288, 364], "ζ = 1": [45, 45, 60, 60, 84, 104, 115, 115, 172, 226, 230, 230, 288, 288, 364]}}, "density_of_states": {"bin_width_cm-1": 20, "percent_of_modes": [0, 1, 4, 9, 17, 13, 4, 4, 8, 0, 3, 13, 7, 4, 7, 6, 0, 0, 0]}, "mean_frequency_cm-1": 167, "mean_frequency_by_element_cm-1": {"Sr": 126, "Te": 84, "F": 249}, "debye_temperature_of_the_mean_frequency_K": 320, "widest_gap_cm-1": 23, "branch_groups": [{"branches": 9, "range_cm-1": [0, 181], "kinetic_energy_percent": {"Sr": 62, "Te": 33}}, {"branches": 6, "range_cm-1": [204, 364], "kinetic_energy_percent": {"F": 93}}], "zero_point_energy_meV_per_atom": 31.0, "vibrational_free_energy_meV_per_atom": {"50 K": 30, "100 K": 26, "200 K": 6, "298 K": -25, "600 K": -163, "1000 K": -405}, "vibrational_entropy_J_per_K_mol_atoms": {"50 K": 4.2, "100 K": 12.5, "200 K": 25.7, "298 K": 34.8, "600 K": 51.6, "1000 K": 64.2}, "isochoric_heat_capacity_J_per_K_mol_atoms": {"50 K": 8.1, "100 K": 15.8, "200 K": 21.7, "298 K": 23.4, "600 K": 24.5, "1000 K": 24.8}, "isochoric_specific_heat_at_298_K_J_per_g_K": 0.343, "mean_on_site_force_constant_N_per_m": {"Sr": 95, "Te": 58, "F": 73}, "rms_displacement_along_one_axis_at_298_K_Å": {"Sr": 0.097, "Te": 0.104, "F": 0.105}, "rms_displacement_along_one_axis_at_0_K_Å": {"Sr": 0.043, "Te": 0.041, "F": 0.063}, "rms_displacement_by_axis_at_298_K_Å": {"Sr": {"c": 0.099, "perpendicular to c": 0.096}, "Te": {"c": 0.11, "perpendicular to c": 0.1}, "F": {"c": 0.109, "perpendicular to c": 0.104}}}, "ground_state": {"method": "r²SCAN", "program": "dft", "energy_above_hull_meV_per_atom": 16, "magnetic_order": "none"}, "notes_on_the_results": {"notes": ["The zone's boundary is listed only where a wave doubles the cell. The softest mode there has 83% of its kinetic energy on Sr and 17% on F, and moves the atoms mostly perpendicular to c."]}, "run_times": {"this_property": ["r²SCAN single point, 18 runs: from 9 s (5 atoms, 256 k-points) to 32 s (10 atoms, 128 k-points) on 4 vCPUs (AMD EPYC), summing to 7.2 min.", "r²SCAN single point, 18 runs (20 atoms, 64 k-points): 15 to 26 s each on 16 vCPUs (AMD EPYC), summing to 5.8 min.", "r²SCAN DFPT permittivity and Born charges with their ground state (5 atoms, 72 k-points, further k-points of its own for the field's response): 44 s on 4 vCPUs (Intel Xeon Platinum 8375C).", "phonopy, phonon spectrum and thermal properties from given force constants (5 atoms): 3 s on 4 vCPUs (AMD EPYC).", "phonopy, phonon density of states from given force constants (5 atoms): 2 s on 4 vCPUs (AMD EPYC).", "phonopy, phonon dispersion from given force constants (5 atoms): 2 s on 4 vCPUs (AMD EPYC).", "Together these used 2.1 vCPU-hours."]}}